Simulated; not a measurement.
{"formula": "Ti4AlBi2", "space_group": "I4/mcm", "property": "magnetic ordering temperature, exchange couplings and magnons", "method": {"name": "r²SCAN linear response, with a classical Monte Carlo", "program": "The DFT code and UppASD 6.0.2"}, "notes": ["The spins are turned slightly, with all the electrons free to relax, and the energy is mapped on E = −Σ J e·e over pairs of unit vectors, so a positive J favours parallel spins.", "The model leaves out anisotropy, which can hold a collinear order against a small gain.", "The Curie–Weiss temperature is much rougher than an ordering temperature, and can have the wrong sign where couplings compete.", "A coupling's neighbours are the number of such pairs that an atom of its first site has, on average.", "The values leave out spin–orbit coupling.", "The remaining notes are on the crystal's structure and ground state.", "r²SCAN can give a metal moments that are too large, or that the real one lacks, and can choose the wrong order."], "caution": "Some of these results are doubtful; see the notes after them.", "structure": {"cell": {"a": 10.641, "c": 5.044}, "sites": [["Ti", "16k", 0.0867, 0.2072, 0], ["Al", "4a", 0, 0, 0.25], ["Bi", "8h", 0.141, 0.641, 0]], "relaxed_in": "r²SCAN", "starting_structure": "a calculated one, made by putting other elements into a structure from the Materials Project or the Crystallography Open Database and relaxing it with the learned potential PET-OMat"}, "values": {"curie_temperature_K": null, "mean_field_temperature_K": null, "curie_weiss_temperature_K": 250, "model_keeps_the_order": false, "magnon_bandwidth_meV": null, "mean_spins_with_what_they_induce_μB": {"Ti": 0.97}, "chief_couplings": [{"pair": "Ti–Ti", "distance_Å": 3.11, "neighbours": 3, "J_meV": 16.8}, {"pair": "Ti–Ti", "distance_Å": 3.12, "neighbours": 2, "J_meV": 20.2}, {"pair": "Ti–Ti", "distance_Å": 3.38, "neighbours": 2, "J_meV": -16.2}, {"pair": "Ti–Ti", "distance_Å": 5.04, "neighbours": 2, "J_meV": 1.9}, {"pair": "Ti–Ti", "distance_Å": 5.09, "neighbours": 2, "J_meV": 2.8}, {"pair": "Ti–Ti", "distance_Å": 5.09, "neighbours": 2, "J_meV": 1.4}, {"pair": "Ti–Ti", "distance_Å": 5.24, "neighbours": 4, "J_meV": 3.1}, {"pair": "Ti–Ti", "distance_Å": 7.78, "neighbours": 2, "J_meV": -2.2}, {"pair": "Ti–Ti", "distance_Å": 7.78, "neighbours": 2, "J_meV": -1.6}]}, "ground_state": {"method": "r²SCAN", "program": "dft", "energy_above_hull_meV_per_atom": 0, "magnetic_order": "ferromagnetic"}, "notes_on_the_results": {"notes": ["In this calculation it is a metal.", "All of one atom's couplings add up to: Ti +64.7 meV. The model fades them out between 12 and 24 Å, and each sum is of the faded ones, though the chief couplings are given whole. Couplings that aren't listed change these sums markedly.", "Cooled in UppASD, the model ends in a spiral or canted state, 2.3 meV per spin below this order. That gain is 6.7% of the cooled state's energy. In that state the Ti–Ti pairs at 3.11 Å that are parallel in this order have a mean cosine of +0.67, and the Ti–Ti pairs at 3.38 Å that are parallel in this order have a mean cosine of +0.04.", "In a classical Monte Carlo (UppASD) the cooled state orders at 124 K, against 270 K in mean field. Since that state isn't the collinear order that was calculated, neither of its temperatures is given as a value. Couplings from small turns may not hold so far from the calculated order, so they suggest only that turning some spins would lower it. Moments this small change their size as they turn, which the model leaves out, so the temperatures may be wrong by a factor of two or more.", "The response is on a k-mesh of 360 points, with a smearing of 0.1 eV.", "A metal's distant couplings converge slowly. In our test on 142 metals of up to 16 atoms, by the force theorem, a k-mesh 1.5 times as fine, with the couplings faded out by 36 Å, changed the mean-field temperature by a median 1%. It changed those stiffnesses and magnon speeds that we would give as values by a median 3%, and one in ten by over 14%, and it reversed the order's stability against small turns in 9 of the metals."]}, "run_times": {"this_property": ["r²SCAN single point (14 atoms, 48 k-points, spin-polarised, light settings): 11 s on 4 vCPUs (AMD EPYC).", "r²SCAN single point with exchange couplings (14 atoms, 360 k-points, spin-polarised): 27 min on 16 vCPUs (Intel Xeon).", "UppASD, classical Heisenberg Monte Carlo temperature scan with the model's ground state (8 spins and 6,536 couplings per cell, supercells of some thousands of spins): 7.5 min on 4 vCPUs (AMD EPYC).", "Together these used 7.6 vCPU-hours."]}}